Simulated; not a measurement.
{"formula": "Sc2GeSi", "space_group": "P2_1/m", "property": "orbital make-up of the electronic states", "method": {"name": "r²SCAN, with Löwdin's projections of the states", "program": "our DFT code", "known_error": "In our tests on 61 crystals, our DFT code and VASP agreed within 0.05 eV on a centre and 1 point on a share nine times in ten, but another choice of orbitals often changes a share by 10 to 60% of itself, and typically moves a centre by 0.1 eV, or by 0.3 for an early metal's d and 0.7 for a metal's p."}, "notes": ["Our DFT code projects the states on free atoms' orbitals, made orthogonal by Löwdin's method, and our own script averages over energy, so counts and shares are approximate.", "A shell's centre is the mean energy of the middle 80% of its filled states, over all its element's atoms, and its marks are the means around their 10% and 90% points. Its count includes its share of the bonds, so a formally empty shell has one too.", "Energies are from the Fermi level, and states are counted down to −17 eV. A shell may have gaps between its marks, so its centre is a mean and needn't be a level. Weight in a distant band can pull a mark far out, and the centre too.", "Densities of states are of both spins, and are converged to about 5%, except beside narrow peaks and in dips. Those at the Fermi level are averaged over about 0.1 eV, so beside a steep edge they take in its tail.", "The rest of the states lies in shells that aren't named, such as most elements' outer s, or in no orbital, as between the atoms. Most metals' empty p shells aren't projected on, so their neighbours' counts and shares take in part of that weight.", "The d shell of Sc is wide enough to take in part of the neighbours' states, so its weight in the filled states and at the Fermi level can be too high."], "structure": {"cell": {"a": 5.379, "b": 3.71, "c": 7.81, "beta": 107.79}, "sites": [["Sc", "2e", 0.2028, 0.25, 0.429], ["Sc", "2e", 0.7113, 0.25, 0.9328], ["Ge", "2e", 0.621, 0.25, 0.2928], ["Si", "2e", 0.1237, 0.25, 0.7921]], "relaxed_in": "r²SCAN", "starting_structure": "a calculated one from the Alexandria database"}, "values": {"filled_shells": {"Sc 3d": {"electrons_per_atom": 2.0, "centre_eV": -1.88, "lower_mark_eV": -6.1, "upper_mark_eV": -0.3}, "Ge 4s": {"electrons_per_atom": 1.4, "centre_eV": -9.19, "lower_mark_eV": -11.2, "upper_mark_eV": -5.2}, "Ge 4p": {"electrons_per_atom": 3.1, "centre_eV": -3.29, "lower_mark_eV": -6.9, "upper_mark_eV": -1.3}, "Si 3p": {"electrons_per_atom": 3.1, "centre_eV": -3.16, "lower_mark_eV": -7.0, "upper_mark_eV": -1.3}}, "states_at_the_fermi_level_per_eV_per_atom": 0.46, "mean_states_per_eV_per_atom_in_ranges_from_the_fermi_level": {"−1.5 to 0 eV": 0.45, "−0.3 to 0 eV": 0.46, "0 to 0.3 eV": 0.52, "0 to 1.5 eV": 0.5}, "shares_at_the_fermi_level_percent": {"Sc 3d": 76, "Si 3p": 9, "Ge 4p": 9, "the rest": 7}, "states_at_the_fermi_level_per_eV_per_atom_of_its_element": {"Sc 3d": 0.71, "Ge 4s": 0.005, "Ge 4p": 0.16, "Si 3p": 0.16}}, "ground_state": {"method": "r²SCAN", "program": "our DFT code", "energy_above_hull_meV_per_atom": 8, "magnetic_order": "none"}, "notes_on_the_results": {"notes": ["Within 1.5 eV of the Fermi level the density of states, per eV and atom and averaged over about 0.1 eV, is highest (0.69) at the upper end of that range. Within 1.5 eV of the Fermi level it is lowest (0.22) at the lower end of that range."]}, "run_times": {"this_property": ["Our DFT code, r²SCAN single point with density of states (8 atoms, 350 k-points, 2,106-point k-mesh for the density of states): 26 s on 16 vCPUs (AMD EPYC)."]}}